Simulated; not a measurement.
{"series": "Knocking Ga, kicked with any ligands of its own, off bare amorphous InGaZnO₄, along the normal, after a modification (14 in the cell, or 12.0 per nm²)", "what_changes": "the modifier, and with it the site", "about": "These values are gathered from the members' own records, and the series may have further members that aren't given here. A pair of members is compared in the methods that have both. The methods disagree on it if two put it in opposite orders, each by more than any stated margin, and it's otherwise too close to tell if one is within that margin. Signs are counted likewise. A percentage is null where the mean size is within the margin. Agreement between methods doesn't show that they're right.", "quantities": [{"quantity": "the frozen removal energy, in eV", "methods_and_checks": ["In VASP, on few k-points. The energy to take the kicked atoms far away with every atom frozen, theirs and the slab's, as single points on the r²SCAN structure. The slab and the free atoms are each neutral, and each the lowest that a few starting spins led to. The other methods start from r²SCAN's electronic states, and only rVV10 has long-range dispersion. Nothing relaxes, so it's more than a desorption energy. It can't be measured."], "members": [{"member": "added HCl: Ga(OH₂) from atom 92, with 4 bonds to O", "note": "Its own record lists doubts.", "r²SCAN": 14.37, "r²SCAN+rVV10": 14.76, "PBEsol": 14.04, "RPBE": 11.94, "HSE06": 14.66}, {"member": "added HF: GaF from atom 91, with 5 bonds to F and O", "note": "Its own record lists doubts.", "r²SCAN": 10.83, "r²SCAN+rVV10": 11.17, "PBEsol": 10.26, "RPBE": 8.35, "HSE06": 10.91}], "agreement": {"margin": 0.1, "all methods": {"on_each_member's_sign": {"agree": 2, "disagree": 0}, "on_each_pair's_order": {"agree": 1, "disagree": 0}}, "r²SCAN+rVV10 against r²SCAN": {"on_each_member's_sign": {"agree": 2, "disagree": 0}, "on_each_pair's_order": {"agree": 1, "disagree": 0}, "mean_difference": 0.365, "mean_absolute_difference_as_percent_of_the_mean_size": 2.9, "mean_absolute_difference_in_changes_between_members_as_percent_of_their_mean_size": 1.4}, "PBEsol against r²SCAN": {"on_each_member's_sign": {"agree": 2, "disagree": 0}, "on_each_pair's_order": {"agree": 1, "disagree": 0}, "mean_difference": -0.45, "mean_absolute_difference_as_percent_of_the_mean_size": 3.6, "mean_absolute_difference_in_changes_between_members_as_percent_of_their_mean_size": 6.8}, "RPBE against r²SCAN": {"on_each_member's_sign": {"agree": 2, "disagree": 0}, "on_each_pair's_order": {"agree": 1, "disagree": 0}, "mean_difference": -2.46, "mean_absolute_difference_as_percent_of_the_mean_size": 19.5, "mean_absolute_difference_in_changes_between_members_as_percent_of_their_mean_size": 1.4}, "HSE06 against r²SCAN": {"on_each_member's_sign": {"agree": 2, "disagree": 0}, "on_each_pair's_order": {"agree": 1, "disagree": 0}, "mean_difference": 0.185, "mean_absolute_difference_as_percent_of_the_mean_size": 1.5, "mean_absolute_difference_in_changes_between_members_as_percent_of_their_mean_size": 5.9}}}]}